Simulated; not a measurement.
{"formula": "Ca2Ge7O16", "space_group": "P-4b2", "property": "dielectric response", "method": {"name": "r²SCAN perturbation theory, at 0 K", "program": "dft", "known_error": "In our tests against measurements, in r²SCAN, electronic permittivities of main-group and closed-shell compounds were typically 4% too high (65 crystals), and static ones under 20 were 4% off (85, mostly measured at room temperature)."}, "notes": ["The indices and the reflectance, at normal incidence, hold well below the gap and above the vibrations, and the polarisability is by Clausius and Mossotti's relation. A single permittivity is a mean over directions, and the single index and the reflectance follow from the mean electronic permittivity. The principal indices are listed lowest first, and the birefringence is their spread.", "Tensors have x along a and y in the plane of a and b, and a Born tensor is that of the atom at its site's listed position, with a row for each direction of the field. An element's sites are numbered in the structure's order.", "The listed frequencies are harmonic, at Γ and transverse, with each degenerate set given once. Stability away from Γ wasn't calculated.", "The static permittivity is for a cell that keeps its shape, so it leaves out any part from a piezoelectric strain.", "The remaining notes are on the crystal's structure and ground state.", "The gap in r²SCAN is typically 20 to 30% too narrow, by our tests."], "caution": "Some of these results are doubtful; see the notes after them.", "structure": {"cell": {"a": 11.372, "c": 4.651}, "sites": [["Ca", "4g", 0.1648, 0.6648, 0], ["Ge", "2d", 0, 0.5, 0.5], ["Ge", "4g", 0.3664, 0.8664, 0], ["Ge", "8i", 0.0666, 0.1875, 0.4904], ["O", "8i", 0.001, 0.3833, 0.2519], ["O", "8i", 0.0279, 0.2805, 0.7759], ["O", "8i", 0.0678, 0.8598, 0.3387], ["O", "8i", 0.1698, 0.2343, 0.2312]], "relaxed_in": "r²SCAN", "starting_structure": "a measured one from the Crystallography Open Database"}, "values": {"static_permittivity": 9.52, "electronic_permittivity": 3.3, "ionic_permittivity": 6.21, "refractive_index": 1.82, "principal_refractive_indices": [1.816, 1.818, 1.818], "birefringence": 0.003, "reflectance_below_the_gap": 0.084, "electronic_polarisability_Å3_per_formula_unit": 31.2, "static_permittivity_tensor": [[9.58, 0, 0], [0, 9.58, 0], [0, 0, 9.4]], "electronic_permittivity_tensor": [[3.31, 0, 0], [0, 3.31, 0], [0, 0, 3.3]], "born_charges_e": [{"site": "Ca", "mean": 2.53, "tensor": [[2.68, 0.35, 0.04], [0.35, 2.68, -0.04], [-0.01, 0.01, 2.23]]}, {"site": "Ge1", "mean": 3.45, "tensor": [[3.27, -0.61, 0], [-0.61, 3.27, 0], [0, 0, 3.81]]}, {"site": "Ge2", "mean": 4.0, "tensor": [[3.67, -0.04, 0.09], [-0.04, 3.67, -0.09], [0.01, -0.01, 4.68]]}, {"site": "Ge3", "mean": 3.55, "tensor": [[3.54, -0.05, 0.41], [-0.05, 4.0, -0.26], [-0.44, -0.01, 3.11]]}, {"site": "O1", "mean": -1.98, "tensor": [[-1.89, 0.18, 0.2], [0.24, -1.93, -0.48], [0.2, -0.31, -2.13]]}, {"site": "O2", "mean": -1.91, "tensor": [[-1.64, -0.07, -0.11], [-0.07, -1.96, -0.59], [-0.02, -0.62, -2.12]]}, {"site": "O3", "mean": -1.85, "tensor": [[-2.69, -0.66, -0.01], [-0.7, -1.64, -0.19], [0.01, -0.09, -1.2]]}, {"site": "O4", "mean": -1.95, "tensor": [[-1.81, 0.04, 0.41], [0.05, -1.97, 0.51], [0.47, 0.47, -2.06]]}], "infrared_active_frequencies_cm-1": [43, 85, 103, 113, 115, 132, 150, 156, 171, 182, 184, 204, 209, 214, 218, 225, 238, 253, 258, 266, 270, 282, 299, 313, 316, 328, 332, 355, 365, 383, 391, 397, 446, 467, 476, 509, 511, 511, 521, 541, 550, 563, 585, 607, 695, 700, 713, 719, 735, 776, 806, 818, 832, 856, 858, 871], "permittivity_that_each_adds": [0.03, 0.02, 0.03, 0.0, 0.14, 0.15, 0.06, 0.0, 0.07, 0.3, 0.28, 0.04, 0.5, 0.05, 0.2, 0.18, 0.54, 0.0, 0.4, 0.1, 0.16, 0.16, 0.08, 0.18, 0.17, 0.07, 0.07, 0.32, 0.1, 0.14, 0.05, 0.04, 0.01, 0.01, 0.12, 0.03, 0.01, 0.01, 0.46, 0.07, 0.03, 0.0, 0.03, 0.0, 0.09, 0.01, 0.13, 0.27, 0.22, 0.0, 0.01, 0.0, 0.0, 0.04, 0.0, 0.0], "other_optical_frequencies_cm-1": [69, 111, 112, 114, 129, 153, 169, 171, 182, 188, 212, 218, 223, 231, 254, 259, 272, 282, 296, 316, 319, 343, 354, 365, 373, 381, 394, 404, 438, 441, 444, 454, 456, 474, 493, 523, 525, 532, 553, 585, 594, 611, 715, 762, 779, 786, 787, 787, 795, 797, 823, 832, 833, 871], "highest_polar_longitudinal_frequency_cm-1": 883}, "ground_state": {"method": "r²SCAN", "program": "dft", "energy_above_hull_meV_per_atom": 2, "magnetic_order": "none"}, "notes_on_the_results": {"notes": ["Of the 6.21 that the ions add to the mean permittivity, 0.54 comes from the vibration at 238 cm⁻¹ (kinetic energy 75% O and 15% Ge) and 0.50 from that at 209 cm⁻¹ (53% O, 24% Ca and 23% Ge). The lowest vibration that adds 0.1 or more is at 115 cm⁻¹ (48% O and 43% Ge), and adds 0.14. The polar vibrations' mean frequency, weighted by what each adds and taken over inverse squares, is 248 cm⁻¹. That leaves out those under 115 cm⁻¹, which together add only 0.08.", "The lowest optical vibration's kinetic energy is 41% Ge, 31% O and 28% Ca, and the highest one's 93% O.", "The stiffness against its softest strain is too small, or too uncertain, to tell whether the structure is mechanically stable."]}, "run_times": {"this_property": ["r²SCAN DFPT Γ-point phonons, permittivity and Born charges with their ground state (50 atoms, 16 k-points, 128-point k-mesh for the field's response in a reduced basis): 60 min on 16 vCPUs (AMD EPYC)."]}}